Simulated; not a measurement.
{"film": "amorphous In–Ga–Zn oxide (In:Ga:Zn = 4:1:1)", "defect": "a proton", "series": "Protons in whole cells of amorphous In–Ga–Zn oxides, from film to film", "method": "Plane-wave PAW DFT in our DFT code, at the one k-point (¼, ¼, ¼) and at the film's own fixed lattice. r²SCAN found the structures, with the middle of a smooth cutoff at 330 eV in the searches and then at 540 eV. HSE06, DD-PBE0 and HISS are single points at those structures, at 510 eV. DD-PBE0 has 1/ε∞ = 0.257 of exact exchange, by the film's calculated ε∞, and HISS is a double range-separated hybrid. An even number of electrons was relaxed without spin, and then tested for a lower magnetic state in r²SCAN, but not in the hybrids. \"HSE06, relaxed\" has each structure converged again in HSE06. The search alone was at the k-point (½, ½, ½). A site is named by the metals about its O in the perfect film. The proton was relaxed from three starts on every O, and from more on the lower ones, with no anneal of the film. The hydride was relaxed in holes throughout the cell, and again about the lowest. A minimum or a hop wasn't kept if its atoms that move over 0.5 Å are 20 or more, and form a chain across the cell, and so join their own images. A glass can relax for good when it's disturbed. So at low or limiting minima the defect was undone and the film relaxed, and any gain of over 0.05 eV was added back there, and at each minimum that is nearer to that film than to the first. That test can miss a gain, so a low site may still owe some of its depth to one. It can also find a gain that a form hadn't taken, which puts that form too high. At −1, H was also searched throughout the cell as a hydroxyl beside two electrons that metals trap, mostly by drawing two metals together as the O between them made way. That search was at (¼, ¼, ¼), and passed over any form whose undoing left the glass itself lower. Each such form has its own correction for images. It had no hops, so how fast it arises is unknown. The table's energies are r²SCAN single points at 540 eV on the search's structures. An O's lowest minimum may also be one that the search for hops came upon, and the low sites were searched hardest. The cell's lowest were relaxed again at 540 eV. A linear fit of ours, of the hybrids' energies to interatomic distances, then picked any further minima of charge +1 that a hybrid might put under the lowest, and up to three of those were converged too. One was passed over if it lay in another relaxed film, or if its own or a neighbour's undoing showed a gain in r²SCAN, or by that fit one of over half its depth in a hybrid. No value is the fit's. A formation energy has the Fermi level at the same method's conduction edge, with the atoms at rest, counts O from ½O₂ and H from ½H₂, and has Kumagai and Oba's correction for a charge's images, as the mean over the cell's converged structures at that charge. The level is the Fermi level at which the lowest forms that were found at the two charges tie, wherever they lie in the cell. It's counted from that edge, so one in the gap is negative. Lengths, charges and harmonic wavenumbers are r²SCAN's. In, Ga and Zn count as bonded to O within 2.65, 2.35 and 2.5 Å, and to H within 2.45, 2.2 and 2.25. A bond to O is broken or made if it passes that by 0.15 Å on both sides.", "film's_making": "The film is modelled by 7 cubic, periodic and stoichiometric cells of 174 atoms, with no surface and no hydrogen of their own. A learned potential cooled each from a melt, at 10 K/ps from 1,900 to 700 K, at no pressure. 1 more of this film's cells was dropped for beginning to crystallise. r²SCAN relaxed the cells to zero pressure, though a cube keeps a shear stress of about 1 GPa, and aged them: it put a vacancy (neutral, and +2) or a proton at each O, or a hydride beside each metal atom, relaxed, undid that and relaxed again, and kept any form that was over 0.04 eV lower with no O–O or metal–metal bond. A wider search can still find lower ones. A sputtered or ALD film isn't made so, and its structure may differ.", "known_errors": "In six cells of different compositions, r²SCAN's search for the proton went on with more starts at every O and about 70% more hops, which lowered the lowest site in one, by 0.06 eV. An anneal by a learned potential, of 32 ps at up to 900 K, then led to a deeper site in two, by 0.12 and 0.18 eV (9 and 15% of the long-range barrier), or in all six, by up to 0.5, if changes that span the cell count. None of those cells was of lowered density. Some of a site's depth in a hybrid may be a gain of the film's that r²SCAN lacks. The remaining tests were of defects at single sites in such films. Forms in five compositions were relaxed again in cells eight times as large, in r²SCAN at the lower cutoff and with no new search. Some bare vacancies then gave their electrons to the band, and fell by 0.4 to 1.5 eV (30% of r²SCAN's gap or more), so the small cell can hold forms that a film wouldn't. They were all three neutral ones whose filled level lay within 0.3 eV of the conduction edge, three of 13 from there to 0.7, and seven of nine at +1 within 0.6, but none of 13 deeper forms. With electrons kept at the defect, 39 levels moved by 0.05 eV (root mean square; 4% of that gap), and 81 formation energies by 0.06, but 20 others, in which more than five atoms move over 0.5 Å, by 0.18 (15%). At the same structures, 16 r²SCAN levels differed in VASP by 0.04 eV, and 40 formation energies by 0.07 (root mean squares; 3 and 5% of the gap). From each method's conduction edge, 29 levels lay on average 0.57 eV higher in r²SCAN than in the RPA with G₀W₀'s edge, and 0.40 higher in HSE06 (19 and 14% of G₀W₀'s gap). DD-PBE0's and HISS's differed from the RPA's by 2 and 5% of it (root mean squares), though their gaps are 17% wider. Those tests were made before the hydroxyl was searched at −1. With about twice the starts its energy stayed within 0.05 eV at 17 of 24 sites, fell at six, by up to 0.3 eV (about 25% of r²SCAN's gap), and rose at one, by 0.4. A site then also starts from the whole cell's other minima, which lowered about one in eight, by a median of 0.3 eV and up to 1.2. Others may be missed by as much. In cells eight times as large, 20 forms with two electrons trapped beside one H were relaxed again too. Five of the nine whose filled level lay over r²SCAN's conduction edge or within 0.3 eV of it gave them to the band, but none of 11 deeper ones. With their electrons kept, their levels moved by 0.05 eV (root mean square; 3% of r²SCAN's gap). With the hydroxyl, 13 r²SCAN levels differed in VASP by 0.02 eV (2% of the gap), and 11 lay on average 0.57 eV over the RPA's, HSE06's 0.36 over, DD-PBE0's 0.04 under and HISS's 0.06 over (19, 12, 1 and 2% of G₀W₀'s gap). The correction for images puts its whole charge at the H, which by a model of two point charges lowers its level by about 0.02 eV.", "lab_check": "We found no measured thermodynamic level or formation energy of this defect in an amorphous film, so those and their trends with composition are unchecked. r²SCAN and HSE06 make H a shallow donor in crystalline ZnO, In₂O₃ and β-Ga₂O₃, as H or muonium is observed to be, while DD-PBE0 and HISS put its (+1/−1) level 0.3 eV under β-Ga₂O₃'s conduction edge. In dense amorphous InGaZnO₄ each method makes the lowest H⁺ stabler than the lowest H⁻ up to the conduction edge, in all eight cells, and in HSE06 no neutral atom was stable at any of 58 sites, as measured carriers and muons imply. A hydroxyl beside two trapped electrons, which was searched after that check, is stabler than the cell's lowest H⁺ at the edge in one of them in DD-PBE0 and HISS, and in none in r²SCAN or HSE06. With no bar set, H⁻'s filled level there (at the 50 or so sites where it stood out from the valence band) was on average 27% shallower in HSE06 than a measured state that grows with H but may be OH's, and 3 to 6% deeper in HISS and DD-PBE0. Five of hydrogen's harmonic wavenumbers in crystalline ZnO and In₂O₃ were 5.3% from measured ones in r²SCAN (root mean square, with the stretches' anharmonicity taken out), which just misses our bar of 5%. HSE06's gap of amorphous InGaZnO₄ is 21% under measured ones, and DD-PBE0's and HISS's are 8 to 9% over.", "cell": {"name": "cell 6", "atoms": "In48 Ga12 Zn12 O102", "side_Å": 13.17, "film's_density_g/cm³": 6.37, "defects_per_cm³": "4e+20"}, "table_in_r²SCAN": {"columns": "the O and its metals; and at its lowest minimum, H's distances to that O and to the next in Å, the furthest move of an atom of the film in Å, and the energy. Energies are in eV, over the table's lowest.", "rows": ["72 In2Zn2 0.967 2.34 1.0 1.56", "73 In3Zn 0.985 1.90 0.5 1.35", "74 In4 0.971 2.35 0.4 0.97", "75 In3Ga 1.003 1.67 1.1 0.70", "76 InGaZn 0.984 1.95 0.8 1.10", "77 InZn3 0.971 2.30 0.7 1.04", "78 In4 0.990 1.94 0.5 1.75", "79 InGa2 0.993 1.92 0.6 1.13", "80 InGa2Zn 0.982 2.02 0.7 1.58", "81 In4 0.981 2.17 0.5 1.23", "82 In3 0.983 1.92 0.6 0.87", "83 In3Ga 0.978 1.88 0.7 1.06", "84 In3Ga 0.995 1.65 0.6 2.13", "85 In3Zn 1.017 1.53 1.4 0.47", "86 In3Zn 0.999 1.71 0.4 0.87", "87 In3 0.984 1.77 0.6 0.70", "88 In2Ga 1.019 1.56 0.8 0.79", "89 In2Ga 0.973 2.03 0.3 1.06", "90 In3Ga 1.037 1.58 0.4 1.54", "91 In2Zn 1.033 1.48 0.8 0.60", "92 In3 1.019 1.54 0.3 0.99", "93 In2Ga 1.012 1.61 0.7 1.65", "94 In3Ga 0.988 1.83 1.1 0.37", "95 In3Zn 0.977 2.63 0.8 1.54", "96 In4 0.980 2.12 0.4 1.35", "97 In3 1.004 1.72 0.5 1.00", "98 In4 0.970 2.40 1.4 1.22", "99 InGaZn 1.023 1.65 0.6 0.95", "100 In3Ga 0.995 1.81 0.4 1.11", "101 In3Ga 0.971 2.19 1.2 0.85", "102 In2Ga 0.998 1.80 0.7 0.91", "103 In4 1.000 1.56 0.7 0.95", "104 InZn2 0.973 2.20 0.2 0.58", "105 In2GaZn 0.983 1.95 0.8 1.46", "106 In3Zn 0.971 2.20 1.6 1.02", "107 In3Zn 0.977 2.06 0.6 1.08", "108 In2Ga 0.973 2.04 0.5 0.88", "109 In3 0.983 2.02 0.2 0.83", "110 In3Zn 0.975 2.08 1.1 0.89", "111 In3Ga 0.978 1.95 1.3 1.12", "112 In2Ga 1.037 1.48 0.7 1.06", "113 InGa2 1.012 1.57 0.5 1.02", "114 In2Ga 1.024 1.59 1.3 0.66", "115 In2Ga 1.020 1.54 0.7 0.74", "116 In2Ga 0.975 2.24 0.5 1.01", "117 In2Zn2 0.998 1.72 0.6 1.51", "118 In3Zn 0.969 2.38 0.6 1.11", "119 In4 1.028 1.52 0.8 1.47", "120 In2GaZn 0.984 1.85 1.2 0.60", "121 In4 0.977 1.95 1.4 0.97", "122 In2Zn 0.997 1.73 1.2 0.70", "123 In3 1.014 1.50 0.6 0.15", "124 In3Zn 0.982 1.98 0.9 0.84", "125 In4 0.996 1.63 0.7 0.93", "126 In2GaZn 1.014 1.62 0.9 1.11", "127 In3 0.971 2.07 0.3 0.47", "128 In3Ga 0.992 1.85 0.8 1.19", "130 In2Ga 0.986 1.74 1.1 0.04", "131 In3 1.004 1.56 0.2 0.73", "132 In5 1.008 1.55 0.6 1.66", "133 In4 0.998 1.70 1.0 0.58", "134 InGaZn2 1.006 1.66 2.0 1.18", "135 In4 0.975 2.41 0.6 1.40", "136 InGaZn 1.039 1.45 0.8 0.93", "137 In3 1.012 1.58 0.4 1.09", "138 In3Zn 1.015 1.60 0.7 1.08", "139 In4 0.984 1.80 0.2 1.83", "140 In4 0.969 2.33 0.7 1.03", "141 In3Zn 1.023 1.54 0.8 1.01", "142 InGaZn 0.996 1.80 0.8 0.90", "143 In3Zn2 0.972 2.42 0.6 1.09", "144 In3Zn 0.980 2.20 0.3 2.10", "145 In3Ga 0.978 2.19 0.7 1.19", "146 In3Zn 1.003 1.56 0.7 1.11", "147 In2Ga2 0.971 2.29 0.9 0.67", "148 In3Zn 1.006 1.74 0.4 1.03", "149 In2Ga2 0.996 1.75 1.4 1.07", "150 In3Ga 0.975 2.08 0.7 1.46", "151 In4 1.008 1.52 1.1 0.71", "152 InZn2 0.968 2.59 0.3 0.45", "153 InGa2 0.975 2.10 0.2 1.32", "154 In2GaZn 0.971 2.21 2.0 1.32", "155 In2Ga 1.030 1.61 0.6 1.18", "156 In5 0.992 1.75 0.3 1.85", "157 In2Zn 1.004 1.64 1.6 0.00", "158 In3 1.054 1.45 0.4 0.81", "159 InGa2Zn 0.989 2.00 0.8 1.36", "160 In2Zn 0.987 1.77 0.4 0.73", "161 In3Zn 0.977 2.07 0.8 1.44", "162 In4 0.972 2.38 0.5 1.22", "163 InGaZn2 0.969 2.40 1.1 0.74", "164 In4 0.980 1.94 0.6 1.05", "165 In2Ga 0.967 2.21 0.4 0.96", "166 InGaZn2 1.023 1.64 1.0 1.06", "167 In2Ga 1.008 1.76 1.2 0.76", "168 In4 1.009 1.60 0.5 0.70", "169 In3Zn 1.059 1.42 0.8 0.65", "170 In3 0.984 1.89 0.8 0.60", "171 In4 0.990 1.72 0.4 1.19", "172 In3 0.969 2.33 0.6 0.66", "173 In2GaZn 0.979 2.06 0.5 1.47"], "mean_eV": 1.03, "standard_deviation_eV": 0.39, "mean_by_metals_eV": {"In2Zn": "0.51 at 4 sites", "In3": "0.74 at 12 sites", "In2Ga": "0.90 at 13 sites", "InGaZn": "0.97 at 4 sites", "InGaZn2": "0.99 at 3 sites", "In3Zn": "1.10 at 16 sites", "In4": "1.14 at 18 sites", "In3Ga": "1.16 at 11 sites", "InGa2": "1.16 at 3 sites", "In2GaZn": "1.19 at 5 sites"}}, "O_on_which_no_minimum_was_kept": {"InGaZn": 1}, "cell's_gap_eV": {"r²SCAN": 1.11, "HSE06": 2.15, "DD-PBE0": 2.91, "HISS": 3.1, "HSE06, relaxed": 2.23}, "lowest_at_charge_+1": [{"site": "O 157 (In2Zn)", "its_metals_in_the_perfect_film_(and_how_many_O_each_has)": "Zn at 2.01 Å (4 O), In at 2.05 Å (4 O), In at 2.06 Å (5 O)", "hydrogen_is": "a hydroxyl", "hydrogen": [{"nearest_O_Å": 1.004, "next_O_Å": 1.64, "between_those_O_Å": 2.63, "nearest_O's_metals": "Zn at 1.99 Å (4 O), In at 2.11 Å (5 O)", "Bader_charge_e": 0.63}], "H's_wavenumbers_cm⁻¹": [2930, 1207, 958], "film's_change": {"furthest_move": "In by 1.62 Å", "move_over_0.5_Å": "2 In and 1 O", "bonds_broken": "4 In–O", "bonds_made": "3 In–O"}, "atoms_within_3.5_Å_xyz": "H 0.00 0.00 0.00; O 0.24 -0.67 -0.70; O -0.45 1.26 0.94; Zn -0.99 -0.32 -2.23; In 0.66 -2.60 0.07; Zn -2.03 1.83 0.04; O -2.68 0.24 -1.15; O 2.06 2.03 -0.60; In 1.31 2.30 1.40; In -1.14 0.76 2.92; O -2.32 -0.75 2.11; In 3.25 0.25 -0.49; O -0.70 1.53 -2.84; O -1.43 -2.98 0.30; O 2.89 0.86 1.56; O 2.85 -1.82 -0.58; In -3.09 -1.53 -0.12; In 1.04 2.43 -2.27", "formation_energy_eV": {"r²SCAN": -1.76, "HSE06": -1.84, "DD-PBE0": -1.53, "HISS": -1.74, "HSE06, relaxed": -1.74}}, {"site": "O 130 (In2Ga)", "its_metals_in_the_perfect_film_(and_how_many_O_each_has)": "Ga at 1.84 Å (5 O), In at 2.09 Å (5 O), In at 2.17 Å (6 O)", "hydrogen_is": "a hydroxyl", "hydrogen": [{"nearest_O_Å": 0.986, "next_O_Å": 1.74, "between_those_O_Å": 2.71, "nearest_O's_metals": "Ga at 2.12 Å (5 O), In at 2.19 Å (6 O), In at 2.29 Å (6 O)", "Bader_charge_e": 0.63}], "H's_wavenumbers_cm⁻¹": [3297, 982, 887], "film's_change": {"furthest_move": "O by 1.11 Å", "move_over_0.5_Å": "9 O, 2 In, 1 Zn and 1 Ga", "bonds_broken": "6 In–O, 2 Ga–O and 1 Zn–O", "bonds_made": "4 In–O, 1 Ga–O and 1 Zn–O"}, "atoms_within_3.5_Å_xyz": "H 0.00 0.00 0.00; O 0.97 -0.14 0.12; O -1.59 0.48 -0.52; O -1.02 -2.30 -0.66; Ga 2.08 1.48 0.91; Ga -2.42 -1.21 -0.25; In 2.14 -0.70 -1.65; In -0.94 1.08 -2.41; O 0.43 -0.58 -2.88; In 1.92 -1.68 1.52; Zn -1.01 -0.48 2.86; O -2.61 -0.67 1.56; O 0.41 2.51 -1.86; O 0.80 2.80 1.22; O 2.29 0.30 2.31; O 0.23 -1.97 2.66; In -2.89 1.53 0.70; O 3.05 1.15 -0.78", "formation_energy_eV": {"r²SCAN": -1.72, "HSE06": -1.57, "DD-PBE0": -1.25, "HISS": -1.28, "HSE06, relaxed": -1.49}}, {"site": "O 123 (In3)", "its_metals_in_the_perfect_film_(and_how_many_O_each_has)": "In at 2.04 Å (5 O), In at 2.11 Å (6 O), In at 2.23 Å (6 O)", "hydrogen_is": "a hydroxyl", "hydrogen": [{"nearest_O_Å": 1.014, "next_O_Å": 1.5, "between_those_O_Å": 2.49, "nearest_O's_metals": "In at 2.04 Å (5 O), In at 2.16 Å (6 O)", "Bader_charge_e": 0.64}], "H's_wavenumbers_cm⁻¹": [2702, 1218, 974], "film's_change": {"furthest_move": "In by 0.57 Å", "move_over_0.5_Å": "1 In", "bonds_broken": "1 In–O"}, "atoms_within_3.5_Å_xyz": "H 0.00 0.00 0.00; O -0.54 0.15 -0.85; O 0.41 -0.46 1.37; In -1.68 -0.50 1.80; Zn 1.86 -1.56 0.86; In -1.35 2.14 -0.98; In 0.10 -0.21 -2.76; O -2.22 1.45 0.96; O -2.03 -2.21 0.59; O 0.74 3.09 -0.63; In 0.96 0.74 3.02; O 0.23 2.56 2.21; O 1.94 0.85 -2.75", "formation_energy_eV": {"r²SCAN": -1.62, "HSE06": -1.5, "DD-PBE0": -1.17, "HISS": -1.19, "HSE06, relaxed": -1.43}}], "lowest_H⁻_at_charge_−1,_from_176_starts": [{"hydrogen_is": "H on metal", "hydrogen": [{"nearest_O_Å": 2.428, "its_metals": "In at 1.82 Å (4 O), In at 2.12 Å (4 O)", "Bader_charge_e": -0.38}], "H's_wavenumbers_cm⁻¹": [1403, 828, 652], "film's_change": {"furthest_move": "O by 0.67 Å", "move_over_0.5_Å": "2 O", "bonds_broken": "1 In–O"}, "atoms_within_3.5_Å_xyz": "H 0.00 0.00 0.00; In 0.35 -0.62 1.68; In -0.48 -1.89 -0.84; O 1.46 -1.47 -1.27; O -1.47 -1.85 1.10; O -2.21 1.03 1.34; O 0.28 1.03 2.94; O 1.73 -2.29 1.46; In -1.02 2.58 1.90; O -2.08 1.65 -2.07; O 3.02 0.67 1.42", "formation_energy_eV": {"r²SCAN": 1.03, "HSE06": 0.84, "DD-PBE0": 0.49, "HISS": 0.36, "HSE06, relaxed": 0.79}}, {"hydrogen_is": "H on metal", "hydrogen": [{"nearest_O_Å": 2.595, "its_metals": "In at 1.81 Å (5 O), Zn at 2.03 Å (4 O)", "Bader_charge_e": -0.43}], "H's_wavenumbers_cm⁻¹": [1507, 720, 500], "film's_change": {"furthest_move": "O by 0.58 Å", "move_over_0.5_Å": "2 O", "bonds_broken": "1 In–O"}, "atoms_within_3.5_Å_xyz": "H 0.00 0.00 0.00; In -0.77 1.12 -1.19; Zn 0.95 -0.11 1.79; O 1.38 -1.93 1.06; O -0.36 1.07 2.46; O 2.13 -0.48 -1.66; Zn 2.46 1.17 -0.61; O -2.30 1.58 0.27; O 1.10 2.24 -1.56; In -0.11 -2.98 0.06; O -0.45 0.04 -3.00; O 2.87 0.28 1.06; O -1.99 -2.43 -0.61; Ga -3.07 -1.03 -0.18; Ga 0.96 -1.11 -2.90; O -2.78 -0.80 1.71; O -2.98 -0.06 -1.77", "formation_energy_eV": {"r²SCAN": 1.06, "HSE06": 0.93, "DD-PBE0": 0.58, "HISS": 0.49, "HSE06, relaxed": 0.89}}], "level_(+1/−1)_with_H⁻_alone_at_−1,_from_the_conduction_edge_eV": {"r²SCAN": 1.4, "HSE06": 1.34, "DD-PBE0": 1.01, "HISS": 1.05, "HSE06, relaxed": 1.27}, "methods_agree_on_its_sign": true, "lowest_hydroxyls_beside_two_trapped_electrons_at_charge_−1,_from_385_starts": [{"hydrogen_is": "a hydroxyl", "hydrogen": [{"nearest_O_Å": 1.002, "next_O_Å": 1.64, "between_those_O_Å": 2.63, "nearest_O's_metals": "Zn at 1.99 Å (4 O), In at 2.09 Å (5 O)", "Bader_charge_e": 0.63}], "trapped_electrons": {"of_the_highest_filled_level": "In with 3 O has 25% (and gains 0.67 e), In with 4 O has 10% (and gains 0.30 e)", "closest_of_those_metals": "In–In at 2.86 Å, against 3.21 in the perfect film"}, "H's_wavenumbers_cm⁻¹": [2959, 1198, 921], "film's_change": {"furthest_move": "In by 1.80 Å", "move_over_0.5_Å": "1 In, 5 O and 1 Zn", "bonds_broken": "3 In–O", "bonds_made": "1 In–O"}, "atoms_within_3.5_Å_xyz": "H 0.00 0.00 0.00; O 0.25 -0.65 -0.72; O -0.51 1.24 0.93; Zn -0.85 -0.14 -2.30; In 0.64 -2.58 -0.02; Zn -2.07 1.82 0.02; O -2.63 0.25 -1.22; In 1.19 2.49 1.27; O 2.73 0.96 1.23; In -1.04 0.69 2.90; O -2.32 -0.75 2.08; O -1.43 -2.98 0.26; O -0.45 1.70 -2.85; In -3.08 -1.50 -0.19; In 0.84 2.96 -1.54; In 3.36 0.17 -0.79; O 2.85 -1.85 -0.71", "formation_energy_eV": {"r²SCAN": -0.29, "HSE06": -0.61, "DD-PBE0": -0.94, "HISS": -1.01, "HSE06, relaxed": -0.66}, "notes": ["Here, in r²SCAN, the highest filled level lies over the conduction edge or within 0.3 eV of it, so in a larger cell the band may take its electrons.", "The film doesn't go back once this form is undone, but in r²SCAN stays 0.17 eV over where it began, which could hide a gain of its own."]}], "that_level_with_the_lower_of_H⁻_and_a_hydroxyl_beside_two_trapped_electrons_eV": {"r²SCAN": 0.74, "HSE06": 0.61, "DD-PBE0": 0.3, "HISS": 0.37, "HSE06, relaxed": 0.54}, "methods_agree_on_that_one's_sign": true, "note_on_it": "In r²SCAN it rests on a shallow trap, whose electrons the band may take in a larger cell.", "notes": ["The defect was undone at 52 minima of charge +1, and the film gained under 0.05 eV at each."], "run_times": ["rough r²SCAN relaxations of a search, in our DFT code, 182 runs (174 to 175 atoms): 167 to 3,920 s each on 4 vCPUs (AMD EPYC, Intel Xeon).", "r²SCAN single points at the search's sites, with the search for lower states, in our DFT code, 5 runs (175 atoms): 29 to 122 s each on one H200.", "r²SCAN single points at the search's sites, with the search for lower states, in our DFT code (175 atoms): 13 s on one H100.", "r²SCAN relaxation and single point, in our DFT code, 6 runs (175 atoms): 12 to 22 s each on one H200.", "single points in HSE06, DD-PBE0, HISS, with the search for lower states, in our DFT code, 17 runs (174 to 175 atoms): 39 to 65 s each on one H200.", "HSE06 relaxation and single point, in our DFT code, 7 runs (174 to 175 atoms): 22 to 33 s each on one H200.", "r²SCAN relaxation and single point, in our DFT code, 3 runs (174 to 175 atoms): 188 to 290 s each on 8 vCPUs (AMD EPYC).", "rough r²SCAN relaxations of a search, in our DFT code (174 atoms): 61 s on 8 vCPUs (AMD EPYC).", "single points in r²SCAN, HSE06, DD-PBE0, HISS, with the search for lower states, in our DFT code (174 atoms): 136 s on one H200.", "single points in HSE06, with the search for lower states, in our DFT code (174 atoms): 39 s on one H200.", "the whole cell's rough r²SCAN force constants, by finite differences, in our DFT code, 14 runs (175 atoms): 146 to 203 s each on one H200.", "r²SCAN saddle search and single point, in our DFT code, 10 runs (175 atoms): 16 to 21 s each on one H200.", "HSE06 saddle search and single point, in our DFT code, 10 runs (175 atoms): 31 to 64 s each on one H200.", "the molecule H₂ in each method, in our DFT code (2 atoms): 136 s on one H200.", "r²SCAN saddle search and single point, in our DFT code, 6 runs (175 atoms): 247 to 401 s each on 8 vCPUs (AMD EPYC, Intel Xeon).", "single points in HSE06, DD-PBE0, HISS, with the search for lower states, in our DFT code, 7 runs (175 atoms): 41 to 54 s each on one H100.", "HSE06 saddle search and single point, in our DFT code, 6 runs (175 atoms): 33 to 81 s each on one H100.", "the whole cell's rough r²SCAN force constants, by finite differences, in our DFT code, 6 runs (175 atoms): 161 to 191 s each on one H100.", "r²SCAN force constants by finite differences, in our DFT code, 6 runs (175 atoms): 14 to 19 s each on one H200.", "HSE06 relaxation and single point, in our DFT code (175 atoms): 716 s on 16 vCPUs (AMD EPYC).", "r²SCAN force constants by finite differences, in our DFT code (175 atoms): 704 s on 8 vCPUs (Intel Xeon)."]}